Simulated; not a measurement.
{"formula": "Ti6Ga2As", "space_group": "P-62m", "property": "plasma frequency and Fermi velocity", "method": {"name": "r²SCAN", "program": "The DFT code and BoltzTraP2 26.3.1", "known_error": "In our tests on 28 metals, its plasma frequencies missed the measured ones by 13% in the median and were mostly too high, most of all in the magnets Fe and FeSn, at 1.7 and 2.6 times the measured."}, "notes": ["BoltzTraP2 interpolated the bands from 140 irreducible k-points. The sums over the Fermi surface are at 300 K, without spin–orbit coupling. The plasma frequency is Drude's, unscreened. All electrons are taken to have one mean free path λ, which isn't calculated. Correlations that make electrons heavier are left out."], "structure": {"cell": {"a": 7.011, "c": 3.45}, "sites": [["Ti", "3f", 0.2642, 0, 0], ["Ti", "3g", 0.6038, 0, 0.5], ["Ga", "2c", "1/3", "2/3", 0], ["As", "1b", 0, 0, 0.5]], "relaxed_in": "r²SCAN", "starting_structure": "a calculated one from the Alexandria database"}, "values": {"plasma_frequency_eV": 2.94, "rms_fermi_velocity_1e5_m_per_s": 2.67, "resistivity_times_mean_free_path_1e-16_ohm_m2": 15.8, "lowest_plasma_frequency_eV": 1.73, "highest_plasma_frequency_eV": 4.47, "resistivity_times_mean_free_path_along_best_axis_1e-16_ohm_m2": 7.2, "resistivity_times_mean_free_path_along_worst_axis_1e-16_ohm_m2": 39.1}, "ground_state": {"method": "r²SCAN", "program": "dft", "energy_above_hull_meV_per_atom": 7, "magnetic_order": "none"}, "notes_on_the_results": {"notes": ["The plasma frequency is 1.73 eV in the ab plane and 4.47 along c, with a root mean square of 2.94. On their own k-mesh, these sums have 0.76 states per eV and atom at the Fermi level.", "The resistivity times λ is 39.1 × 10⁻¹⁶ Ω m² in the ab plane and 7.20 along c, with a harmonic mean of 15.8."]}, "run_times": {"this_property": ["r²SCAN single point with band energies, 2 runs (9 atoms, 432 k-points): 21 s (bands at 64 k-points) and 32 s (bands at 140 k-points) on 4 vCPUs (AMD EPYC).", "r²SCAN single point with band energies (9 atoms, 432 k-points, bands at 320 k-points): 13 s on 16 vCPUs (AMD EPYC).", "BoltzTraP2, band interpolation and Boltzmann transport, 2 runs (9 atoms, 9 bands): 4 s (64 irreducible k-points) and 5 s (140 irreducible k-points) on 4 vCPUs (AMD EPYC).", "Together these used 7.6 vCPU-minutes."]}}